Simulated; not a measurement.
{"formula": "CaPdScO4", "space_group": "C2/c", "property": "Bader charges", "method": {"name": "r²SCAN, with Bader's analysis of the density", "program": "our DFT code", "known_error": "In our tests on over 100 crystals, our DFT code's and VASP's mean charges of an element differed by 0.01 e in the median, and by about 0.3 e at most, in perchlorates, where our DFT code's match a calculation with all the electrons."}, "notes": ["Sites are numbered by element in the order of the structure's list, and are given only where an element's atoms differ by 0.05 e or more.", "A Bader charge is not an oxidation state: in a salt it's usually smaller, and in an alloy it also counts how the atoms share the space.", "Our own script averages the atoms' charges, and gives any maximum of the density on a bond between two like atoms of a non-metal or metalloid to those atoms.", "The remaining notes are on the crystal's structure and ground state.", "r²SCAN can choose the wrong magnetic order, or give one to a crystal that really has none."], "caution": "The crystal's structure or ground state is in some doubt; see the notes after the results.", "structure": {"cell": {"a": 9.493, "b": 7.536, "c": 6.576, "beta": 131.33}, "sites": [["Ca", "4e", 0, 0.4241, 0.25], ["Pd", "4c", 0.25, 0.25, 0], ["Sc", "4a", 0, 0, 0], ["O", "8f", 0.0181, 0.278, 0.9652], ["O", "8f", 0.1891, 0.0131, 0.4316]], "relaxed_in": "r²SCAN", "starting_structure": "a calculated one from the Alexandria database"}, "values": {"mean_charges_e": {"Ca": 1.59, "Pd": 1.12, "Sc": 2.09, "O": -1.2}, "charges_of_unlike_sites_e": {"O1": -1.16, "O2": -1.24}, "mean_basin_volumes_Å3": {"Ca": 11.8, "Pd": 13.5, "Sc": 8.4, "O": 13.7}}, "ground_state": {"method": "r²SCAN", "program": "our DFT code", "energy_above_hull_meV_per_atom": 91, "magnetic_order": "antiferromagnetic"}, "notes_on_the_results": {"notes": ["The remaining notes are on the crystal's structure and ground state.", "The crystal's relaxation began in space group Imma with 14 atoms in the primitive cell, and didn't keep that symmetry.", "Without a U, the gap in r²SCAN of a compound with moments on an open d shell can be several times too narrow."]}, "run_times": {"this_property": ["Our DFT code, r²SCAN single point with Bader charges (28 atoms, 108 k-points, spin-polarised): 50 s on 16 vCPUs (AMD EPYC)."]}}